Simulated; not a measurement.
{"formula": "LaPdPb", "space_group": "P-62m", "property": "electron–phonon coupling and superconductivity", "method": {"name": "Harmonic phonons and their coupling to the electrons by linear response in r²SCAN, without spin–orbit coupling, and then the isotropic Eliashberg equations, with an assumed μ* of 0.13, the conventional value (arXiv:cond-mat/9604124), which we take at the phonons' root mean square energy", "program": "dft", "known_error": "In our tests on 39 superconductors it gave 0.3 to 5.5 times the measured transition temperature, and typically 1.3 times, on 20 its λ was typically 1.5 times the value inferred from experiment, and a few metals that hardly superconduct, or don't, got transitions of up to 12 K."}, "notes": ["The mesh of phonons stands for a supercell 13 Å wide. The electrons' smearing of 0.4 eV, with which the phonons were calculated, can hide a weak charge-density wave. For the sums over the Fermi surface, the phonons and their coupling were interpolated onto a much denser mesh.", "With an eighth of the points on the mesh for the Fermi surface, λ comes out within 1%. The full mesh's density of states is within 3% of the converged one. The phonons' own mesh wasn't refined. At q = (0, 0, 0.5) and q = (0.5, 0, 0.5) in the reciprocal axes of the cell that is given, where a distortion would double the primitive cell, the phonons are merely interpolated, so an instability there could be missed.", "Spin–orbit coupling is left out, which may matter with Pb.", "A transition temperature of zero means that none was found down to 0.1 K."], "caution": "Some of these results are doubtful; see the notes after them.", "values": {"electron_phonon_coupling_lambda": 0.19, "lambda_by_the_element_that_moves": {"La": 0.06, "Pd": 0.06, "Pb": 0.07}, "three_lowest_branches_share_of_lambda_percent": 20, "most_strongly_coupled_share_of_the_zone_that_gives_half_of_lambda_percent": 38, "superconducting_temperature_K": 0.0, "superconducting_temperature_at_other_mu_star_K": {"0.10": 0, "0.16": 0}, "superconducting_temperature_anisotropic_K": 0.0, "sommerfeld_coefficient_with_phonon_enhancement_mJ_per_K2_per_mol_of_formula_units": 2.5, "states_of_both_spins_at_fermi_level_per_eV_per_atom": 0.29, "plasma_energy_eV": 2.2, "root_mean_square_fermi_speed_1e6_m_per_s": 0.39, "coupling_weighted_logarithmic_mean_phonon_energy_meV": 9.0, "coupling_weighted_root_mean_square_phonon_energy_meV": 10, "lambda_times_mean_square_phonon_energy_meV2": 20, "phonon_energy_below_which_half_of_lambda_lies_meV": 9.0, "highest_phonon_energy_meV": 19}, "structure": {"cell": {"a": 7.853, "c": 4.218}, "sites": [["La", "3f", 0.4111, 0, 0], ["Pd", "1a", 0, 0, 0], ["Pd", "2d", "1/3", "2/3", 0.5], ["Pb", "3g", 0.7465, 0, 0.5]], "relaxed_in": "r²SCAN", "starting_structure": "a calculated one from the Materials Project"}, "ground_state": {"method": "r²SCAN", "program": "dft", "energy_above_hull_meV_per_atom": 0, "magnetic_order": "none"}, "notes_on_the_results": {"notes": ["The density of states is averaged over much less than 0.1 eV, and a mean over that range differs from it."]}, "run_times": {"this_property": ["r²SCAN single point, 2 runs (9 atoms): 12 s (54 k-points) and 50 s (588 k-points) on 4 vCPUs (Intel Xeon).", "r²SCAN relaxation (9 atoms, 225 k-points, 2 steps): 32 s on 4 vCPUs (Intel Xeon).", "r²SCAN DFPT electron–phonon coupling with its ground state, Boltzmann resistivity and Eliashberg equations (9 atoms, 324 k-points, 12-point q-mesh, 6,144-point fine k- and q-mesh): 12 min on 60 vCPUs (Intel Xeon).", "Together these used 12 vCPU-hours."]}}